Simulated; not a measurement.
{"formula": "Sc6As2TeS3", "space_group": "C2/m", "property": "plasma frequency and Fermi velocity", "method": {"name": "r²SCAN", "program": "The DFT code and BoltzTraP2 26.3.1", "known_error": "In our tests on 28 metals, its plasma frequencies missed the measured ones by 13% in the median and were mostly too high, most of all in the magnets Fe and FeSn, at 1.7 and 2.6 times the measured."}, "notes": ["BoltzTraP2 interpolated the bands from 1968 irreducible k-points. The sums over the Fermi surface are at 300 K, without spin–orbit coupling. The plasma frequency is Drude's, unscreened. All electrons are taken to have one mean free path λ, which isn't calculated. Correlations that make electrons heavier are left out."], "structure": {"cell": {"a": 16.688, "b": 3.818, "c": 7.689, "beta": 103.25}, "sites": [["Sc", "4i", 0.1671, 0, 0.5833], ["Sc", "4i", 0.1782, 0, 0.091], ["Sc", "4i", 0.5003, 0, 0.2831], ["As", "4i", 0.3333, 0, 0.6674], ["Te", "2a", 0, 0, 0], ["S", "2c", 0, 0, 0.5], ["S", "4i", 0.3364, 0, 0.1677]], "relaxed_in": "r²SCAN", "starting_structure": "a calculated one from the Alexandria database"}, "values": {"plasma_frequency_eV": 2.98, "rms_fermi_velocity_1e5_m_per_s": 4.12, "resistivity_times_mean_free_path_1e-16_ohm_m2": 24.4, "lowest_plasma_frequency_eV": 2.67, "highest_plasma_frequency_eV": 3.34, "resistivity_times_mean_free_path_along_best_axis_1e-16_ohm_m2": 20.2, "resistivity_times_mean_free_path_along_worst_axis_1e-16_ohm_m2": 29.0}, "ground_state": {"method": "r²SCAN", "program": "dft", "energy_above_hull_meV_per_atom": 54, "magnetic_order": "none"}, "notes_on_the_results": {"notes": ["The plasma frequency is 3.34 eV along b, 2.89 at 20° from [10−1] and 2.67 at 21° from [101], with a root mean square of 2.98. On their own k-mesh, these sums have 0.40 states per eV and atom at the Fermi level.", "The resistivity times λ is 20.2 × 10⁻¹⁶ Ω m² along b, 25.8 at 18° from [10−1] and 29.0 at 23° from [101], with a harmonic mean of 24.4."]}, "run_times": {"this_property": ["r²SCAN single point with band energies, 8 runs (12 atoms, 200 k-points): from 8 s (bands at 86 k-points) to 34 s (bands at 984 k-points) on 16 vCPUs (AMD EPYC), summing to 3.1 min.", "BoltzTraP2, band interpolation and Boltzmann transport, 4 runs (12 atoms, 7 bands): from 3 s (262 irreducible k-points) to 16 s (1,968 irreducible k-points) on 4 vCPUs (AMD EPYC), summing to 28 s.", "Together these used 51 vCPU-minutes."]}}